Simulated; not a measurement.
{"formula": "NaBiF4", "space_group": "P4/mmm", "property": "relaxed structure and formation energy", "method": {"name": "r²SCAN", "program": "dft", "known_error": "On oxides and halides in our tests, it missed measured formation enthalpies by 0.07 eV per atom and volumes by 1% on average. Its competing phases and elements may have used any of our builds. Put on one zero, their energies agreed within 0.13 meV per atom in nine of ten, but about one magnetic run in fifty ended in another state."}, "notes": ["A learned potential took the relaxation's first steps, and DFT finished it. No distortion of lower symmetry was looked for, except any that an order of spins or orbitals brings, so the crystal may be unstable against one.", "The values with spin–orbit coupling rest on a further run, with no atom moved. All the others leave it out. In our tests on four compounds of Pb, formation energies lay 0.12 eV per atom below measured enthalpies on average without the coupling, and 0.03 below with it.", "The hull is built from a list of measured and predicted phases of these elements, in the same method. Most of those were relaxed by a learned potential and then loosely by DFT, which in a few left the potential's cell as it was.", "Without spin–orbit coupling, which lowers free atoms of Tl, Pb, Bi and Po, the cohesive energy is too high.", "The formation energy is relative to bcc Na, rhombohedral Bi and F₂ molecules.", "Without spin–orbit coupling, the gap in r²SCAN of a compound of Pb, Bi or Po can be far wider than the real one, as it is in PbTe and Bi₂Te₃.", "With spin–orbit coupling a gap in r²SCAN is usually too narrow, so it needn't be nearer the real one than the gap without."], "values": {"formation_energy_eV_per_atom": -2.748, "energy_above_hull_meV_per_atom": 15, "cohesive_energy_eV_per_atom": 3.89, "band_gap_eV": 4.24, "gap_is_direct": false, "least_direct_gap_eV": 5.43, "density_g_per_cm3": 6.01, "volume_Å3_per_atom": 14.18, "magnetic_order": "none", "formation_energy_with_spin_orbit_eV_per_atom": -2.645, "band_gap_with_spin_orbit_eV": 3.66, "least_direct_gap_with_spin_orbit_eV": 4.87, "dimensions_of_bonding": 3, "is_polar": false, "nearest_neighbours_Å": {"Bi–F": 2.37, "Na–F": 2.43}, "neighbours": {"Na": "8 F at 2.43 Å [NaF₈ cube]", "Bi": "8 F at 2.37 Å [BiF₈ cube]", "F": "2 Bi at 2.37 Å and 2 Na at 2.43 Å"}, "shortest_distances_of_other_pairs_Å": {"Na–Bi": 3.92, "Na–Na": 3.92, "Bi–Bi": 3.92}, "lowest_mixture_of_other_formulas": [{"formula": "NaBi4F13", "space_group": "I-4", "share_of_atoms": 0.75, "formation_energy_eV_per_atom": -2.669, "structure_is_by_analogy": true}, {"formula": "NaF", "space_group": "Fm-3m", "share_of_atoms": 0.25, "formation_energy_eV_per_atom": -2.951, "structure_is_from": "the Materials Project"}], "energy_above_that_mixture_meV_per_atom": -8}, "structure": {"cell": {"a": 3.92, "c": 5.537}, "sites": [["Na", "1a", 0, 0, 0], ["Bi", "1d", 0.5, 0.5, 0.5], ["F", "4i", 0, 0.5, 0.2594]], "relaxed_in": "r²SCAN", "before_relaxation": {"source": "a calculated one, made by putting other elements into a structure from the Materials Project or the Crystallography Open Database and relaxing it with the learned potential PET-OMat", "space_group": "P4/mmm", "cell": {"a": 3.97, "c": 5.648}, "sites": [["Na", "1a", 0, 0, 0], ["Bi", "1d", 0.5, 0.5, 0.5], ["F", "4i", 0, 0.5, 0.2627]]}}, "notes_on_the_results": {"notes": ["Through its 8 F, Na shares edges with 4 Na and 8 Bi. Through its 8 F, Bi shares edges with 8 Na and 4 Bi.", "The crystal lies 15 meV per atom above another structure of this formula, one from our own calculations in space group P3. That structure has a formation energy of −2.763 eV per atom and 13.1 Å³ per atom, and is listed with 18 atoms in its primitive cell. On its own mesh of k-points, that structure's gap is 5.5 eV in r²SCAN.", "No moments survive from a start with parallel spins.", "The band gap is indirect, from A to Z. The least direct gap lies at Z."]}, "run_times": {"relaxation_and_ground_state": ["r²SCAN single point, 3 runs (6 atoms): from 3 s (96 k-points, spin-polarised) to 6 s (490 k-points) on 4 vCPUs (AMD EPYC), summing to 12 s.", "r²SCAN relaxation (6 atoms, 96 k-points, 6 steps): 4 s on 4 vCPUs (AMD EPYC).", "r²SCAN single point with band energies, 3 runs (6 atoms, 96 k-points): from 3 s (bands at 26 k-points) to 5 s (bands at 6 k-points) on 4 vCPUs (AMD EPYC), summing to 12 s.", "r²SCAN+SOC single point with band energies (6 atoms, 64 k-points, bands at 11 k-points): 4 s on 4 vCPUs (AMD EPYC).", "r²SCAN+SOC single point with band energies (6 atoms, 64 k-points, with a search for the band edges over many further k-points): 5 s on 16 vCPUs (AMD EPYC).", "Together these used 3.5 vCPU-minutes."]}}